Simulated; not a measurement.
{"formula": "AgCuHgSiSe4", "space_group": "I-4", "property": "point defect", "of": {"defect": "Tb on Hg's site"}, "method": {"name": "r²SCAN supercell at one k-point, searched from several starting structures in PBEsol, corrected for its size, and set against HSE06's band edges, with the 4f electrons of Tb held in the core, as many as Tb³⁺ has", "program": "VASP 6.6.1, with our DFT code for the band edges and the permittivity, and pydefect 0.10.1 for the correction", "known_error": "This sort of defect wasn't checked systematically, but donors' levels deeper than 0.1 eV were 0.4 eV from measured ones on average, and anion vacancies' 0.6 eV; any level at which the 4f shell of Tb gains or loses an electron is missing, and so is any charge that needs one; formation energies were 0.5 eV off for Schottky and Frenkel pairs, nearly all in halides, and a like calculation of neutral oxygen vacancies was 0.8 eV off."}, "notes": ["Charges from +1 to −1 were calculated, in a supercell of 48 atoms whose images lie 10.8 Å apart. There, at one mean-value k-point, away from Γ, VASP relaxed eight defect structures with PBEsol, and then, with r²SCAN, the best at each charge that the defect held. A relaxation stops, often at its first step in the second functional, once it is predicted to gain under 4 meV more in the first or 8 meV in the second, and that gain is counted. One that runs out of steps may have up to 50 meV left. The size correction (after Kumagai and Oba) uses a static permittivity of 11.9 to 18.4 by axis, from our DFT code's perturbation theory with r²SCAN. That functional gives this crystal a direct gap of only 0.17 eV, so the permittivity is a rough one, from a coarse k-mesh that avoids the points of high symmetry.", "The band edges are HSE06's, by our DFT code, 0.8 eV apart. Aligned by the mean electrostatic potential, HSE06's valence-band top lies 0.51 eV below r²SCAN's, and its conduction-band bottom 0.17 eV above r²SCAN's, whose gap is 0.17 eV with the supercell's settings. These values leave out spin–orbit coupling, which narrows the ground state's gap by 0.04 eV. Unless it is said below, a deep level stays put while those edges move, so its depth changes by that edge's shift.", "The remaining notes are on the crystal's structure and ground state.", "r²SCAN puts Cu's and Ag's filled d levels too high, so such a compound's gap is typically 0.6 to 1.1 eV too narrow, and can close."], "caution": "Some of these results are doubtful; see the notes after them.", "values": {"stable_charges": null, "transition_levels": null, "formation_energy_with_fermi_level_at_valence_band_top_eV": null, "formation_energy_with_fermi_level_in_mid_gap_eV": null}, "structure": {"cell": {"a": 5.864, "c": 11.209}, "sites": [["Ag", "2a", 0, 0, 0], ["Cu", "2b", 0, 0, 0.5], ["Hg", "2c", 0, 0.5, 0.25], ["Si", "2d", 0, 0.5, 0.75], ["Se", "8g", 0.2034, 0.2641, 0.6251]], "relaxed_in": "r²SCAN", "starting_structure": "a calculated one from the Open Quantum Materials Database"}, "ground_state": {"method": "r²SCAN", "program": "our DFT code", "energy_above_hull_meV_per_atom": 8, "magnetic_order": "none"}, "notes_on_the_results": {"notes": ["The defect's levels aren't settled, since at a charge of −1 the whole cell rearranged. Started from the same rearrangement, the perfect supercell gains nothing that matters in PBEsol, so the rearrangement is the defect's own, and reaches too far for this cell.", "The study goes on without counting those runs of the defect, so none of the numbers below is settled. That leaves no calculated state at a charge of −1, though one there may be stable. It may lie far lower, so any formation energy below may be far too high, and any charge beyond those that were calculated is a guess. As the Fermi level rises through the gap, the defect's charge goes from +1 to 0. (+1/0) is shallow: no deeper state of its electron was found, and a hydrogen-like model with a calculated band mass of 0.095 free-electron masses binds it by under 0.01 eV.", "At a charge of +1, it has 4 Se at 2.79 Å, where Hg had 4 Se at 2.72 Å.", "Formation energy, not settled: 0.83 eV with the Fermi level in mid-gap (0.41 eV at the valence-band top and 1.25 eV at the conduction-band bottom), under the conditions of growth that favour the defect most, with chemical potentials, counted from the elements at 0 K, of −4.75 eV for Tb and 0.00 eV for Hg, in equilibrium with elemental Hg, solid SiSe₂ from the Materials Project, solid Ag₈SiSe₆ from Alexandria, solid Cu₂HgSiSe₄ from the Materials Project and solid Tb₃CuSiSe₇ from the Materials Project. These energies put the crystal 8 meV per atom above its competing phases of other formulas, which is within the functional's error, so it is taken as level with them, which narrows the chemical potentials' range or fixes them.", "At a charge of −1 at least one starting structure didn't settle, or rearranged the whole cell, and is left out. The 4f electrons of Tb are held in the core, so any band edge, level or trapping that they would bring is left out. At a charge of −1 the extra electrons spread widely from each of the search's usual starting structures that settled in PBEsol, whose conduction band lies too low. So four distorted starting structures were relaxed again at a k-point where that band lies 0.61 eV higher. The lowest structure that kept those electrons localised is the best at that charge back at the usual k-point, but its distortion reaches too far for this cell. A DX centre isn't ruled out.", "These further numbers aren't settled. A state at a charge of −1 isn't counted, since the whole cell rearranged. If it is counted, then by r²SCAN's own states, at +1 and −1, the uncounted state at a charge of −1 misses being stable by 0.78 eV.", "With so narrow a gap in r²SCAN the bands are far from parabolic, so the band mass is rough, and so is a shallow level's depth. Only the nearest neighbours are listed, so longer bonds may be left out."]}, "run_times": {"this_property": ["Our DFT code, r²SCAN single point (8 atoms, 4×4×4 k-mesh): 10 s on 4 vCPUs (AMD EPYC).", "Our DFT code, HSE06 single point with band energies, 2 runs (8 atoms, 75 k-points): 58 s (bands at 2 k-points) and 87 s (bands at 3 k-points) on 16 vCPUs (AMD EPYC).", "Our DFT code, HSE06 single point (8 atoms, 75 k-points): 43 s on 16 vCPUs (AMD EPYC).", "Our DFT code, r²SCAN single point with band energies (8 atoms, 5×5×5 k-mesh, bands at 4 k-points): 13 s on 4 vCPUs (AMD EPYC).", "Our DFT code, r²SCAN DFPT permittivity and Born charges with their ground state (8 atoms, 4×4×4 k-mesh): 3.9 min on 16 vCPUs (AMD EPYC).", "Our DFT code, r²SCAN DFPT Γ-point phonons with their ground state (8 atoms, 4×4×4 k-mesh): 9.1 min on 16 vCPUs (AMD EPYC).", "pydefect, finite-size charge corrections, 9 runs: 2 to 3 s each on 4 vCPUs, summing to 19 s.", "Its runs, timed or not, include those on the perfect crystal, and any on an element, but not those behind its hull of competing phases."]}}